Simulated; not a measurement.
{"formula": "Na2CeUSe4", "space_group": "P2/m", "property": "relaxed structure and formation energy", "method": {"name": "r²SCAN+rVV10", "program": "dft", "known_error": "On compounds of Pa to Cm in our tests, with or without rVV10, it missed over 50 measured formation enthalpies by 0.07 to 0.08 eV per atom and 147 volumes by 2.2% on average. Its competing phases and elements may have used any of our builds. Put on one zero, their energies agreed within 0.13 meV per atom in nine of ten, but about one magnetic run in fifty ended in another state."}, "notes": ["A learned potential took the relaxation's first steps, and DFT finished it. No distortion of lower symmetry was looked for, except any that an order of spins or orbitals brings, so the crystal may be unstable against one.", "The values with spin–orbit coupling rest on a further run, with no atom moved and the spins started along c. All the others leave it out. With Pa to Cm we haven't tested the coupling's effect on the formation energy against measurement, and it can differ much between functionals and between programs.", "The hull is built from a list of measured and predicted phases of these elements, in the same method. Most of those were relaxed by a learned potential and then loosely by DFT, which in a few left the potential's cell as it was.", "In our tests the cohesive energies of Th to Cm missed by up to 1 eV per atom.", "A label such as Na1 counts that element's sites, in the structure's order.", "The formation energy is relative to bcc Na, fcc Ce, α-U and trigonal Se.", "Our list of phases has no other structure of this formula, so none was compared.", "r²SCAN leaves the 4f electron of trivalent Ce at the Fermi level, which can make an insulator a metal. A partly filled 4f shell has several states in r²SCAN, and a calculation can end in one that is up to 0.1 eV per atom above the lowest.", "A partly filled 5f shell has several states in r²SCAN, and a calculation can end in one that is up to 0.1 eV per atom above the lowest, with another gap and another ranking of the magnetic orders.", "The moments on uranium are the spins alone, without the orbital moment, which opposes the spin and is usually as large or larger. The real moments on uranium, and their order, may be quite different, or they may vanish.", "Uranium has no stable isotope, so this crystal is radioactive.", "Its gap is called direct or indirect in the zone of the magnetic cell, which is twice as large as the crystal's primitive cell and folds its bands. r²SCAN puts the filled 5f levels of uranium too high and the empty ones too low, so the real gap may be much wider than r²SCAN's.", "With spin–orbit coupling a gap in r²SCAN+rVV10 is usually too narrow, so it needn't be nearer the real one than the gap without.", "r²SCAN+rVV10 can choose the wrong magnetic order, or give one to a crystal that really has none.", "The moment on Ce is the spin alone, without the orbital moment, which opposes the spin and is usually larger."], "values": {"formation_energy_eV_per_atom": -1.751, "energy_above_hull_meV_per_atom": 3, "cohesive_energy_eV_per_atom": 4.68, "band_gap_eV": 0.44, "gap_is_direct": true, "least_direct_gap_eV": 0.44, "density_g_per_cm3": 5.67, "volume_Å3_per_atom": 27.08, "magnetic_order": "antiferromagnetic", "kind_of_order_is_decided_in_this_method": true, "net_moment_μB_per_formula_unit": 0.0, "formation_energy_with_spin_orbit_eV_per_atom": -1.736, "band_gap_with_spin_orbit_eV": 0.3, "dimensions_of_bonding": 3, "is_polar": false, "nearest_neighbours_Å": {"U–Se": 2.95, "Ce–Se": 2.98, "Na–Se": 3.03}, "neighbours": {"Na1": "6 Se (4 at 3.05 and 2 at 3.06 Å) [NaSe₆ octahedron]", "Na2": "6 Se at 3.03 Å [NaSe₆ octahedron]", "Ce": "6 Se at 2.98 Å [CeSe₆ octahedron]", "U": "6 Se (2 at 2.95 and 4 at 2.96 Å) [USe₆ octahedron]", "Se1": "1 U at 2.95 Å, 2 Ce at 2.98 Å and 3 Na (2 at 3.03 and 1 at 3.06 Å)", "Se2": "2 U at 2.96 Å, 1 Ce at 2.98 Å and 3 Na (1 at 3.03 and 2 at 3.05 Å)"}, "lowest_mixture_of_other_formulas": [{"formula": "NaCeSe2", "space_group": "R-3m", "share_of_atoms": 0.5, "formation_energy_eV_per_atom": -1.948, "structure_is_from": "the Materials Project"}, {"formula": "NaUSe2", "space_group": "R-3m", "share_of_atoms": 0.5, "formation_energy_eV_per_atom": -1.559, "structure_is_from": "Alexandria"}], "energy_above_that_mixture_meV_per_atom": 3}, "structure": {"cell": {"a": 7.394, "b": 4.272, "c": 7.287, "beta": 109.74}, "sites": [["Na", "1a", 0, 0, 0], ["Na", "1e", 0.5, 0.5, 0], ["Ce", "1f", 0, 0.5, 0.5], ["U", "1g", 0.5, 0, 0.5], ["Se", "2m", 0.2497, 0, 0.7407], ["Se", "2n", 0.256, 0.5, 0.2602]], "relaxed_in": "r²SCAN+rVV10", "before_relaxation": {"source": "a calculated one from the Alexandria database", "space_group": "P2/m", "cell": {"a": 7.3, "b": 4.208, "c": 7.441, "beta": 109.06}, "sites": [["Na", "1a", 0, 0, 0], ["Na", "1e", 0.5, 0.5, 0], ["Ce", "1f", 0, 0.5, 0.5], ["U", "1g", 0.5, 0, 0.5], ["Se", "2m", 0.2512, 0, 0.7366], ["Se", "2n", 0.2607, 0.5, 0.2661]]}}, "notes_on_the_results": {"notes": ["Through its 6 Se, Na1 shares edges with 6 Na, 4 Ce and 2 U, and corners with 6 U. Through its 6 Se, Na2 shares edges with 6 Na, 2 Ce and 4 U, and corners with 6 Ce. Through its 6 Se, Ce shares edges with 6 Na, 2 Ce and 4 U, and corners with 6 Na. Through its 6 Se, U shares edges with 6 Na, 4 Ce and 2 U, and corners with 6 Na.", "Spin–orbit coupling changes the gap by at most a third, and on average narrows the direct gaps by under a third of the least one, so the bands are taken not to be inverted by it."]}, "run_times": {"relaxation_and_ground_state": ["The learned potential PET-OMat, first guess at the structure, which DFT may not use (8 atoms): 10 s on 4 vCPUs (Intel Xeon).", "r²SCAN+rVV10 single point (8 atoms, 48 k-points, spin-polarised): 15 min on 4 vCPUs (Intel Xeon).", "r²SCAN+rVV10 single point, 13 runs (spin-polarised): from 53 s (8 atoms, 144 k-points, light settings) to 19 min (16 atoms, 105 k-points) on 16 vCPUs, summing to 68 min.", "r²SCAN+rVV10 relaxation (8 atoms, 200 k-points, spin-polarised, 7 steps): 12 min on 16 vCPUs (Intel Xeon).", "r²SCAN+rVV10 relaxation, 2 runs (16 atoms, 105 k-points, spin-polarised, 4 steps): 23 to 29 min each on 32 vCPUs (Intel Xeon).", "r²SCAN+rVV10 single point (8 atoms, 144 k-points, light settings): 16 s on 4 vCPUs (Intel Xeon).", "r²SCAN+rVV10 single point, 3 runs (16 atoms, spin-polarised): from 49 s (105 k-points) to 1.8 min (80 k-points, light settings) on 16 vCPUs, summing to 3.6 min.", "r²SCAN+rVV10 relaxation, with its SCF unconverged (16 atoms, 105 k-points, spin-polarised): 4.6 min on 16 vCPUs (Intel Xeon).", "r²SCAN+rVV10 single point with band energies, 3 runs (16 atoms, spin-polarised): from 47 s (3×3×3 k-mesh, bands at 13 k-points) to 2.9 min (105 k-points, bands at 228 k-points) on 16 vCPUs (Intel Xeon), summing to 4.9 min.", "r²SCAN+rVV10+SOC single point with band energies, 2 runs (16 atoms, 3×3×3 k-mesh): 2.2 min (bands at 13 k-points) and 3.5 min (with a search for the band edges over many further k-points) on 16 vCPUs (Intel Xeon).", "Together these used 56 vCPU-hours."]}}